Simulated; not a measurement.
{"formula": "C12H10Br2CdN4S2", "space_group": "C2/c", "property": "electric field gradients and quadrupole couplings", "method": {"name": "r²SCAN+rVV10", "program": "dft", "known_error": "In our tests on 74 crystals, 83 quadrupole couplings of various elements lay typically 10% from the measured ones, and within 25% four times in five, though small ones can be far off."}, "notes": ["The gradients are for atoms at rest. Vzz is the tensor's principal value of largest size. A coupling is the size of eQVzz/h, for the isotope's tabulated quadrupole moment Q (Stone, IAEA, INDC(NDS)-0833, 2021). A site's number counts its element's sites in the structure's order.", "Our tests had no ²H, and no ¹⁴N in a molecule. Where water or a CH₃, NH₃ or NH₄ group turns, a measured coupling is an average, and can be far smaller.", "The remaining notes are on the crystal's structure and ground state.", "The gap in r²SCAN+rVV10 is typically 20 to 30% too narrow, by our tests."], "caution": "Some of these results are doubtful; see the notes after them.", "structure": {"cell": {"a": 11.811, "b": 18.169, "c": 7.158, "beta": 99.22}, "sites": [["Cd", "4e", 0, 0.0511, 0.25], ["C", "4e", 0, 0.5498, 0.25], ["C", "4e", 0, 0.6309, 0.25], ["C", "8f", 0.097, 0.4345, 0.2298], ["C", "8f", 0.0999, 0.2541, 0.7999], ["C", "8f", 0.099, 0.4896, 0.7279], ["C", "8f", 0.1023, 0.3298, 0.8001], ["C", "8f", 0.1411, 0.2124, 0.3209], ["N", "4e", 0, 0.3992, 0.25], ["N", "4e", 0, 0.781, 0.25], ["N", "8f", 0.1317, 0.267, 0.2325], ["H", "4e", 0, 0.3422, 0.25], ["H", "4e", 0, 0.8375, 0.25], ["H", "8f", 0.1698, 0.4001, 0.2156], ["H", "8f", 0.1753, 0.2202, 0.8366], ["H", "8f", 0.1778, 0.4624, 0.7074], ["H", "8f", 0.1835, 0.3573, 0.8439], ["S", "8f", 0.1568, 0.1361, 0.4459], ["Br", "8f", 0.1319, 0.0595, 0.948]], "relaxed_in": "r²SCAN+rVV10", "starting_structure": "a measured one from the Crystallography Open Database"}, "values": {"sites": {"Cd": {"Vzz_1e21_V_per_m2": 4.99, "asymmetry": 0.96}, "C1": {"Vzz_1e21_V_per_m2": 3.64, "asymmetry": 0.25}, "C2": {"Vzz_1e21_V_per_m2": 3.31, "asymmetry": 0.37}, "C3": {"Vzz_1e21_V_per_m2": -3.73, "asymmetry": 0.82}, "C4": {"Vzz_1e21_V_per_m2": -3.65, "asymmetry": 0.82}, "C5": {"Vzz_1e21_V_per_m2": 3.21, "asymmetry": 0.26}, "C6": {"Vzz_1e21_V_per_m2": 3.0, "asymmetry": 0.23}, "C7": {"Vzz_1e21_V_per_m2": -3.14, "asymmetry": 0.09}, "N1": {"Vzz_1e21_V_per_m2": 1.66, "asymmetry": 0.61, "isotope": "14N", "quadrupole_coupling_size_MHz": 0.82, "highest_NQR_line_MHz": 0.74}, "N2": {"Vzz_1e21_V_per_m2": 1.54, "asymmetry": 0.4, "isotope": "14N", "quadrupole_coupling_size_MHz": 0.76, "highest_NQR_line_MHz": 0.647}, "N3": {"Vzz_1e21_V_per_m2": -5.36, "asymmetry": 0.2, "isotope": "14N", "quadrupole_coupling_size_MHz": 2.65, "highest_NQR_line_MHz": 2.12}, "H1": {"Vzz_1e21_V_per_m2": 2.69, "asymmetry": 0.06, "isotope": "2H", "quadrupole_coupling_size_MHz": 0.186, "highest_NQR_line_MHz": 0.142}, "H2": {"Vzz_1e21_V_per_m2": 3.01, "asymmetry": 0.13, "isotope": "2H", "quadrupole_coupling_size_MHz": 0.208, "highest_NQR_line_MHz": 0.163}, "H3": {"Vzz_1e21_V_per_m2": 2.73, "asymmetry": 0.05, "isotope": "2H", "quadrupole_coupling_size_MHz": 0.188, "highest_NQR_line_MHz": 0.143}, "H4": {"Vzz_1e21_V_per_m2": 2.76, "asymmetry": 0.08, "isotope": "2H", "quadrupole_coupling_size_MHz": 0.19, "highest_NQR_line_MHz": 0.147}, "H5": {"Vzz_1e21_V_per_m2": 2.73, "asymmetry": 0.07, "isotope": "2H", "quadrupole_coupling_size_MHz": 0.189, "highest_NQR_line_MHz": 0.145}, "H6": {"Vzz_1e21_V_per_m2": 2.77, "asymmetry": 0.08, "isotope": "2H", "quadrupole_coupling_size_MHz": 0.191, "highest_NQR_line_MHz": 0.147}, "S": {"Vzz_1e21_V_per_m2": 21.1, "asymmetry": 0.34, "isotope": "33S", "quadrupole_coupling_size_MHz": 35.5, "highest_NQR_line_MHz": 18.1}, "Br": {"Vzz_1e21_V_per_m2": -12.2, "asymmetry": 0.33, "Vzz_axis": "towards a neighbouring H", "isotope": "79Br", "quadrupole_coupling_size_MHz": 91.1, "highest_NQR_line_MHz": 46.4}}}, "ground_state": {"method": "r²SCAN+rVV10", "program": "dft", "energy_above_hull_meV_per_atom": 236, "magnetic_order": "none"}, "notes_on_the_results": {"notes": ["By Löwdin's projections, Br's p orbital along the axis of Vzz holds 1.94 electrons, and the two across it 1.87 each on average. These counts move charge from anions to cations, so they compare only between sites with like neighbours, and to about 0.03 electron. In our tests an imbalance of under 0.2 electron followed the gradient poorly.", "Where the asymmetry is near 1, Vzz's sign and axis say little."]}, "run_times": {"this_property": ["r²SCAN+rVV10 single point with electric field gradients (62 atoms, 60 k-points): 28 s on 16 vCPUs (AMD EPYC).", "r²SCAN+rVV10 single point (62 atoms, 60 k-points): 49 s on 16 vCPUs (AMD EPYC).", "Together these used 21 vCPU-minutes."]}}